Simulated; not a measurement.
{"formula": "Ba3Sn2O7", "space_group": "I4/mmm", "property": "Seebeck coefficient against doping and temperature", "of": {"carriers": "electrons"}, "method": {"name": "Boltzmann equation at a constant relaxation time, on HSE06's bands with spin–orbit coupling", "program": "The DFT code and BoltzTraP2 26.3.1", "known_error": "In our only tests with gaps over 1 eV in r²SCAN, on three oxides and TiCoSb, whose gaps reach 2.2 eV, it fell short of all 14 measured coefficients, typically by a third. Our tests had bands that were fitted to HSE06's levels at fewer k-points. Our checks add no k-points between the lines that a note describes, so a value can occasionally be off by several times what they show, above all where many bands cross near an edge, as in a supercell."}, "notes": ["Each mass is that of one parabolic band with as many electrons and the same conductivity or Seebeck coefficient.", "The values without an axis are for grains of all orientations side by side.", "While one sign of carrier conducts, the coefficient depends on how the relaxation time changes with energy, and not on its length. The second set of values has scattering in proportion to the density of states, which in doped crystals missed measurements by more, nearly always falling short, and sometimes had the wrong sign.", "The highest power factor is sought among the dopings of 10¹⁷ to 10²¹ per cm³ that give the coefficient the carriers' own sign, and leave the Fermi level within 0.5 eV of the gap.", "Doping only moves the Fermi level in the static crystal's bands, which is crude at 10²¹ per cm³. Phonon drag and polarons are left out, and whether the crystal can be so doped or so heated isn't calculated.", "The remaining notes are on the crystal's structure and ground state.", "The gap in r²SCAN is typically 20 to 30% too narrow, by our tests."], "caution": "Some of these results are doubtful; see the notes after them.", "structure": {"cell": {"a": 4.148, "c": 21.564}, "sites": [["Ba", "2a", 0, 0, 0], ["Ba", "4e", 0, 0, 0.1853], ["Sn", "4e", 0, 0, 0.4038], ["O", "2b", 0, 0, 0.5], ["O", "4e", 0, 0, 0.3084], ["O", "8g", 0, 0.5, 0.0952]], "relaxed_in": "r²SCAN", "starting_structure": "a calculated one from the Open Quantum Materials Database"}, "values": {"net_doping_per_cm3": [1e+18, 1e+19, 1e+20, 1e+21], "seebeck_coefficient_microvolt_per_K": {"300 K": [-368, -181, -56, null], "600 K": [-462, -268, -106, null], "900 K": [-518, -322, -145, null]}, "seebeck_coefficient_with_scattering_by_density_of_states_microvolt_per_K": {"300 K": [-320, -138, -25, null], "600 K": [-406, -214, -63, null], "900 K": [-461, -266, -101, null]}, "seebeck_coefficient_by_axis_microvolt_per_K": {"a": {"300 K": [-370, -184, -61, null], "600 K": [-467, -274, -114, null], "900 K": [-526, -330, -153, null]}, "c": {"300 K": [-360, -172, -35, null], "600 K": [-438, -242, -64, null], "900 K": [-476, -279, -88, null]}}, "conductivity_over_relaxation_time_1e18_per_ohm_m_s": {"300 K": [0.075, 0.75, 6.7, null], "600 K": [0.071, 0.71, 6.5, null], "900 K": [0.067, 0.67, 6.2, null]}, "conductivity_over_relaxation_time_by_axis_1e18_per_ohm_m_s": {"a": {"300 K": [0.089, 0.89, 8.4, null], "600 K": [0.087, 0.86, 8.3, null], "900 K": [0.084, 0.84, 8.1, null]}, "c": {"300 K": [0.048, 0.47, 3.3, null], "600 K": [0.041, 0.4, 2.8, null], "900 K": [0.033, 0.32, 2.3, null]}}, "fermi_level_above_the_conduction_band_bottom_eV": {"300 K": [-0.04, 0.03, 0.19, null], "600 K": [-0.15, -0.02, 0.17, null], "900 K": [-0.27, -0.09, 0.15, null]}, "conductivity_mass_in_electron_masses": {"300 K": [0.37, 0.38, 0.42, null], "600 K": [0.39, 0.4, 0.44, null], "900 K": [0.42, 0.42, 0.45, null]}, "seebeck_mass_in_electron_masses": {"300 K": [0.38, 0.38, 0.41, null], "600 K": [0.39, 0.39, 0.42, null], "900 K": [0.4, 0.4, 0.42, null]}, "highest_power_factor_over_relaxation_time_1e10_W_per_m_K2_s": {"300 K": 2.6, "600 K": 7.5, "900 K": 13}, "doping_at_that_power_factor_per_cm3": {"300 K": 2e+19, "600 K": 7e+19, "900 K": 1e+20}, "seebeck_coefficient_at_that_power_factor_microvolt_per_K": {"300 K": -129, "600 K": -130, "900 K": -142}, "gap_of_these_bands_eV": 3.53}, "ground_state": {"method": "r²SCAN", "program": "dft", "energy_above_hull_meV_per_atom": 0, "magnetic_order": "none"}, "notes_on_the_results": {"notes": ["HSE06's levels were calculated at every k-point. A rough fit to them, from r²SCAN's bands, served only to choose the first of those k-points.", "The bands have a gap of 3.53 eV, against a gap of 2.62 eV in r²SCAN with spin–orbit coupling.", "Within 0.3 eV of their bottom, the conduction bands have minima at Γ (one valley).", "The sums count the calculated bands' states within 1.2 eV of the band edges, with BoltzTraP2's limit on the Fermi function's argument (fd._FD_XMAX) set to 60. For the second set, our script finds the mean squared velocity at each energy in bins of 0.005 meV, on up to eight randomly shifted k-meshes.", "BoltzTraP2 interpolated the bands from 394 k-points that symmetry leaves distinct, and misses further points near the edges by about 1 meV. The crystal's lattice planes lie up to 10.8 Å apart, so each k-point near a band edge was put on a line of 12 across the zone, at right angles to those planes. As a check, the sums were repeated with lines of half as many, and with a Fourier series that is smoother from one line to the next, each time with other random shifts. That changes the given tables of Seebeck coefficients and conductivities by 1% or less, with a coefficient's size taken as at least 86 μV/K and at most 500.", "A null Seebeck coefficient at one doping is where the Fermi level would lie over 0.5 eV beyond the gap, which wasn't calculated."]}, "run_times": {"this_property": ["r²SCAN+SOC single point with band energies, 4 runs (12 atoms, 64 k-points): from 10 s (bands at 26 k-points) to 18 s (bands at 111 k-points) on 16 vCPUs (AMD EPYC), summing to 55 s.", "r²SCAN+SOC single point with band energies (12 atoms, 64 k-points, bands at 6 k-points): 21 s on 4 vCPUs (AMD EPYC).", "Gaussian-process model of a hybrid's correction to the bands, 4 runs: 1 to 2 s each on 4 vCPUs (AMD EPYC), summing to 5 s.", "HSE06+SOC single point with band energies, 8 runs (12 atoms, 25 k-points, light settings): from 69 s (bands at 14 k-points) to 14 min (bands at 91 k-points) on 16 vCPUs, summing to 41 min.", "BoltzTraP2, band interpolation and Boltzmann transport, 3 runs (12 atoms, 13 bands): from 24 s to 28 s (both of those: 394 irreducible k-points) on 4 vCPUs (AMD EPYC), summing to 76 s.", "BoltzTraP2, band interpolation and search for valleys (12 atoms, 13 bands, 149 irreducible k-points): 5 s on 4 vCPUs (AMD EPYC).", "Together these used 11 vCPU-hours."]}}